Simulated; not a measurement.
{"subject": "Diffusion of one Au adatom on bare GaN(10-10)", "series": ["Adatoms on bare GaN(10-10), in which the adatom changes", "Au adatoms on bare faces of compounds and semiconductors, in which the substrate changes"], "substrate": "The cell has Ga₄₈N₄₈ and one adatom, in 10.85 × 10.35 Å at 118°, and is 24.6 Å high. The slab was cut from the bulk crystal, with 4 bilayers and a bare, relaxed back. The lowest 2 are held. Its lattice constants are r²SCAN+rVV10's. The clean slab was relaxed in each semilocal method, also from one random shake, which found nothing lower by over 0.02 eV.", "method": {"r²SCAN+rVV10": "Plane-wave PAW in the DFT code, with a cutoff of 510 eV (the middle of a smooth one), 2 × 2 k-points centred on Γ, Gaussian smearing of 0.01 eV extrapolated to zero, and a dipole correction. Spin is collinear, with a free moment. Each site and saddle is converged to 0.03 eV/Å on DFT's own forces, and each saddle's DFT curvature along its path is negative or nearly zero, unless a doubt says otherwise. Forces had an SCF tolerance of 1e-6 eV an atom, which is looser than the default. Each energy had the default, and the program's search for lower electronic states.", "rev-vdW-DF2": "Converged in the same way in the same cell, with a cutoff of 510 eV. r²SCAN+rVV10's points didn't give its barriers, so it had a search of its own, from those paths.", "PBEsol": "Converged in the same way in the same cell, with a cutoff of 510 eV. r²SCAN+rVV10's points didn't give its barriers, so it had a search of its own, from those paths.", "HSE06+D3(BJ)": "Single points on r²SCAN+rVV10's structures, at 510 eV, with the search for lower electronic states. D3 has its published weights, under which its coefficients can jump along a path, so the barriers are HSE06's without it. Only each route's highest saddle was repeated.", "search": "The learned potential PET-MAD-S v1.6.0 and then PET-OMAD-S v1.0.0, corrected to this case's 95 r²SCAN+rVV10 points, proposed the structures. From 18 unlike places it found 5 sites and traced 5 paths between sites. Exchange with the surface's atoms isn't covered. Every energy here is DFT's, but which sites a saddle joins, and the stability of each point in other directions, rest on that corrected potential. Routes that stop at a minimum beneath the surface weren't sought.", "left_out": "The energies have no zero-point or thermal part, and no spin–orbit coupling. The cell is neutral, and the surface has no defects but those named."}, "known_errors": ["Against 87 measured barriers on flat faces, mostly of metals, r²SCAN+rVV10's median error is 26% (0.08 eV), more often too high than too low, which misses our mark of 20%. Between cases that share an adatom or a substrate and differ by over 0.1 eV, it has the right order in 169 of 186 pairs, with a mean error of 47% of the mean difference. The measurements have errors too, and those of different laboratories sometimes differ severalfold. Only 9 of them aren't on metals (Ge(001), Si(001), TiO2(110), graphene), and there the median error is 31% (0.09 eV), or 26% in PBEsol.", "Against 26 measured adsorption energies of metal atoms, nearly all on metals, r²SCAN+rVV10's median error is 26% (0.53 eV; always guessing the measured median gives 15%), and it binds too strongly in 21. That misses our mark of 10%.", "A harder search from other starts, begun on another potential, was made for 19 random cases of this sort (4 slower ones, on the less symmetric faces above all, had not ended, and may do worse). It changed 1 of 18 barriers by over 0.03 eV (+0.12 eV), and 3 more had a value in only one of the searches. Rearranged structures are only met by chance, and it met one over 0.1 eV below the usual search's lowest in 4 of those cases. In one its lowest site was 0.1 eV (3%) lower.", "Thicker or wider slabs of this sort weren't tried with an adatom."], "meanings": "An adsorption energy is from the clean slab and the free atom, and is negative where the atom binds. A barrier for hopping is the highest saddle on the lowest route that was found from the adatom's lowest site to a copy of it, less that site's energy. A structure counts as rearranged, and not as a site, if an atom of the slab has left its place, or if the adatom lies over 2 Å below where it would touch the slab from above (by covalent radii).", "energies_eV": {"barrier for hopping, in the easiest direction": {"r²SCAN+rVV10": 0.488, "rev-vdW-DF2": 0.394, "PBEsol": 0.453, "HSE06": 0.421}, "barrier for hopping, in any other direction": {"r²SCAN+rVV10": 0.774, "rev-vdW-DF2": 0.66, "PBEsol": 0.719, "HSE06": 0.641}, "adsorption energy": {"r²SCAN+rVV10": -2.296, "rev-vdW-DF2": -1.998, "PBEsol": -2.114, "HSE06+D3(BJ)": -1.999}}, "agreement_between_methods": ["The barrier for hopping spans 0.094 eV among these 4 methods, or 21% of their mean size.", "The adsorption energy spans 0.298 eV among these 4 methods, or 14% of their mean size.", "They agree on the sign of each energy that more than one of them gives."], "rates_per_second": {"about": "At 25, 100, 250 and 400 °C, for crossing one copy of that saddle from the site that its barrier counts from, by transition-state theory with no tunnelling or recrossing. Every method takes r²SCAN+rVV10's prefactors, which treat the adatom alone, on a held slab, as a quantum harmonic oscillator. The prefactors haven't been checked against measurements, and an error of 0.1 eV in a barrier changes a rate 49-fold at 25 °C and 5.6-fold at 400 °C.", "hopping, in the easiest direction": {"prefactor": "5.1e12, 5.1e12, 5.1e12, 5.1e12 (from vibrations of 1.2, 2.5 and 3.1 THz at the site, and 0.5 and 3.7 THz across the saddle)", "r²SCAN+rVV10": "2.9e4, 1.3e6, 1.0e8, 1.1e9", "rev-vdW-DF2": "1.1e6, 2.4e7, 8.2e8, 5.7e9", "PBEsol": "1.1e5, 3.9e6, 2.2e8, 2.1e9", "HSE06": "3.9e5, 1.1e7, 4.5e8, 3.6e9", "fastest_over_slowest": "39, 19, 8, 5.1"}, "hopping, in any other direction": {"prefactor": "3.9e12, 3.9e12, 3.9e12, 3.9e12 (from vibrations of 1.2, 2.5 and 3.1 THz at the site, and 0.7 and 3.2 THz across the saddle)", "r²SCAN+rVV10": "3.3e-1, 1.4e2, 1.4e5, 6.3e6", "rev-vdW-DF2": "2.8e1, 4.8e3, 1.7e6, 4.5e7", "PBEsol": "2.8e0, 7.7e2, 4.7e5, 1.6e7", "HSE06": "5.8e1, 8.7e3, 2.6e6, 6.2e7", "fastest_over_slowest": "1.8e2, 63, 19, 9.9"}}, "routes_in_r²SCAN+rVV10": {"barrier for hopping, in the easiest direction": "The route runs along [1-210]. On the corrected potential the route has 4 moves, of 1.6, 1.5, 1.3 and 1.6 Å, and advances by (2.8, 1.5) Å.", "barrier for hopping, in any other direction": "The route runs across [1-210]. On the corrected potential the route has 2 moves, of 3.0 and 2.3 Å, and advances by (-2.5, 4.5) Å."}, "sites_and_saddles_in_r²SCAN+rVV10": {"lowest site": {"nearest_neighbours_A": "1 N at 2.21, 1 Ga at 2.50", "height_over_the_clean_slab's_outermost_atom_A": 1.69, "most_displaced_atom_of_the_slab": "Ga, by 0.28 Å", "adatom's_Bader_charge_e": -0.12, "adatom's_Hirshfeld_moment_muB": 0.55, "cell's_moment_muB": 1.0, "highest_filled_and_lowest_empty_level_at_the_sampled_k_points_from_the_vacuum_eV": {"r²SCAN+rVV10": [-5.32, -4.32], "HSE06+D3(BJ)": [-5.42, -3.89]}, "atoms_around_the_adatom_A": "Au 0.00 0.00 0.00; N 0.67 -1.24 -1.70; Ga -0.89 1.64 -1.67; Ga -1.07 -1.46 -2.54; Ga 1.80 0.10 -2.54; N -1.95 0.26 -2.60; N 0.84 1.77 -2.60; Ga 1.55 -2.86 -1.92; N 3.47 0.26 -1.69; N -2.11 -2.77 -1.69; N -1.77 3.26 -1.69; Ga -3.71 0.20 -1.94; Ga 1.85 3.23 -1.94"}, "saddle of the hop in the easiest direction": {"energy_over_the_lowest_site_eV": 0.488, "nearest_neighbours_A": "1 Ga at 2.37", "height_over_the_clean_slab's_outermost_atom_A": 2.22, "most_displaced_atom_of_the_slab": "Ga, by 0.32 Å", "adatom's_Bader_charge_e": -0.38, "adatom's_Hirshfeld_moment_muB": 0.12, "cell's_moment_muB": 1.0, "highest_filled_and_lowest_empty_level_at_the_sampled_k_points_from_the_vacuum_eV": {"r²SCAN+rVV10": [-5.76, -4.91], "HSE06+D3(BJ)": [-6.01, -4.43]}, "adatom's_rough_share_of_the_motion_along_the_path": 0.95, "atoms_around_the_adatom_A": "Au 0.00 0.00 0.00; Ga -0.88 -0.14 -2.20; N 0.79 0.02 -3.18; Ga 1.76 1.45 -2.40; N -1.82 1.50 -2.46; N 0.62 -2.99 -2.24; Ga 1.72 -1.67 -3.03; N 0.94 3.07 -2.21; N -1.99 -1.47 -3.07"}, "saddle of the hop in another direction": {"energy_over_the_lowest_site_eV": 0.774, "nearest_neighbours_A": "1 N at 2.15, 1 Ga at 3.05", "height_over_the_clean_slab's_outermost_atom_A": 1.99, "most_displaced_atom_of_the_slab": "N, by 0.14 Å", "adatom's_Bader_charge_e": -0.18, "adatom's_Hirshfeld_moment_muB": 0.67, "cell's_moment_muB": 1.0, "highest_filled_and_lowest_empty_level_at_the_sampled_k_points_from_the_vacuum_eV": {"r²SCAN+rVV10": [-4.83, -4.54], "HSE06+D3(BJ)": [-4.8, -4.14]}, "adatom's_rough_share_of_the_motion_along_the_path": 0.88, "atoms_around_the_adatom_A": "Au 0.00 0.00 0.00; N 0.14 -0.26 -2.13; Ga 1.02 -1.87 -2.19; Ga 1.27 1.09 -2.84; Ga -1.61 -0.47 -2.84; Ga -1.46 2.69 -2.17; N 2.93 1.26 -2.00; N -2.66 -1.77 -2.00; N 0.31 2.77 -2.87; N -2.49 1.25 -2.87"}, "other site 1": {"energy_over_the_lowest_site_eV": 0.434, "nearest_neighbours_A": "1 Ga at 2.46, 1 Ga at 2.67", "height_over_the_clean_slab's_outermost_atom_A": 1.99, "most_displaced_atom_of_the_slab": "Ga, by 0.28 Å", "adatom's_Bader_charge_e": -0.37, "adatom's_Hirshfeld_moment_muB": 0.12, "cell's_moment_muB": 1.0, "highest_filled_and_lowest_empty_level_at_the_sampled_k_points_from_the_vacuum_eV": {"r²SCAN+rVV10": [-5.6, -5.03]}, "atoms_around_the_adatom_A": "Au 0.00 0.00 0.00; Ga 1.08 0.89 -2.02; Ga -1.63 -0.45 -2.07; N 0.06 -0.43 -3.00; N 0.24 2.58 -2.21; N -2.58 1.12 -2.01; Ga 0.98 -2.12 -2.82; N 2.67 -1.91 -2.01; N -0.10 -3.42 -1.99; Ga -1.54 2.40 -2.85; N 2.82 1.10 -2.83"}}, "in_the_other_searches": {"rev-vdW-DF2": {"lowest site": {"nearest_neighbours_A": "1 N at 2.23, 1 Ga at 2.53", "size_of_the_adatom's_moment_muB": 0.51}, "saddle of the easiest hop": {"nearest_neighbours_A": "1 Ga at 2.46", "size_of_the_adatom's_moment_muB": 0.27}}, "PBEsol": {"lowest site": {"nearest_neighbours_A": "1 N at 2.18, 1 Ga at 2.50", "size_of_the_adatom's_moment_muB": 0.52}, "saddle of the easiest hop": {"nearest_neighbours_A": "1 Ga at 2.49, 2 N at 2.82, 1 Ga at 2.91, 1 Ga at 2.96", "size_of_the_adatom's_moment_muB": 0.33}}}, "clean_surface": {"band_edges_on_a_Γ_centred_2x2_mesh_from_the_vacuum_eV": {"r²SCAN+rVV10": [-5.87, -3.9], "HSE06+D3(BJ)": [-6.27, -3.46]}, "the_same_at_the_k_points_of_the_adatom's_runs,_which_can_miss_the_edges": {"r²SCAN+rVV10": [-5.87, -3.91], "HSE06+D3(BJ)": [-6.27, -3.46]}}, "free_atom": {"moment_muB": {"r²SCAN+rVV10": 1.0, "rev-vdW-DF2": 1.0, "PBEsol": 1.0, "HSE06+D3(BJ)": 1.0}}, "run_times": ["r²SCAN+rVV10 relaxation of a clean slab (96 atoms): 100 s on 16 vCPUs (AMD EPYC).", "search for sites and paths on the learned potential PET-MAD-S v1.6.0 (97 atoms): 125 s on 8 vCPUs (Intel Xeon).", "r²SCAN+rVV10 single points that steer the search in the DFT code, 13 runs (97 atoms): 32 to 321 s each on 16 vCPUs (AMD EPYC, AMD EPYC 9755, Intel Xeon, Intel Xeon 6975P-C).", "search for sites and paths on the learned potential PET-OMAD-S v1.0.0, corrected to the DFT points so far, 14 runs (97 atoms): 128 to 782 s each on 8 vCPUs (AMD EPYC, Intel Xeon).", "r²SCAN+rVV10 points that settle a minimum, and its search for lower states, in the DFT code, 3 runs (97 atoms): 231 to 1,021 s each on 16 vCPUs (AMD EPYC, Intel Xeon).", "r²SCAN+rVV10 points that settle a saddle, and its search for lower states, in the DFT code, 8 runs (97 atoms): 546 to 4,168 s each on 16 vCPUs (AMD EPYC, AMD EPYC 9755, Intel Xeon, Intel Xeon 6975P-C).", "r²SCAN+rVV10 single point of a clean slab, with the search for lower states, in the DFT code (96 atoms): 75 s on 16 vCPUs (AMD EPYC).", "r²SCAN+rVV10 states of a free atom in the DFT code (1 atoms): 33 s on 8 vCPUs (AMD EPYC).", "r²SCAN+rVV10 single point of a clean slab, for its band edges, in the DFT code (96 atoms): 11 s on one H200.", "r²SCAN+rVV10 single points for the adatom's vibrations in the DFT code, 3 runs (97 atoms): 255 to 748 s each on 16 vCPUs (AMD EPYC, Intel Xeon).", "rev-vdW-DF2 relaxation of a clean slab, 2 runs (96 atoms): 28 to 140 s each on 16 vCPUs (AMD EPYC).", "rev-vdW-DF2 single point of a clean slab, with the search for lower states, in the DFT code (96 atoms): 91 s on 16 vCPUs (AMD EPYC).", "rev-vdW-DF2 states of a free atom in the DFT code (1 atoms): 26 s on 8 vCPUs (AMD EPYC).", "rev-vdW-DF2 points that settle a minimum, and its search for lower states, in the DFT code, 2 runs (97 atoms): 315 to 487 s each on 16 vCPUs (Intel Xeon).", "rev-vdW-DF2 points that settle a saddle, and its search for lower states, in the DFT code, 3 runs (97 atoms): 455 to 2,294 s each on 16 vCPUs (AMD EPYC, Intel Xeon).", "rev-vdW-DF2 single points that steer the search in the DFT code, 4 runs (97 atoms): 41 to 239 s each on 16 vCPUs (AMD EPYC, Intel Xeon).", "PBEsol relaxation of a clean slab, 2 runs (96 atoms): 22 to 100 s each on 16 vCPUs (AMD EPYC).", "PBEsol single point of a clean slab, with the search for lower states, in the DFT code (96 atoms): 62 s on 16 vCPUs (AMD EPYC).", "PBEsol states of a free atom in the DFT code (1 atoms): 11 s on 8 vCPUs (AMD EPYC).", "PBEsol points that settle a minimum, and its search for lower states, in the DFT code, 2 runs (97 atoms): 221 to 405 s each on 16 vCPUs (AMD EPYC 9755, Intel Xeon).", "PBEsol points that settle a saddle, and its search for lower states, in the DFT code, 4 runs (97 atoms): 303 to 937 s each on 16 vCPUs (AMD EPYC 9755, Intel Xeon, Intel Xeon 6975P-C).", "PBEsol single points that steer the search in the DFT code, 4 runs (97 atoms): 80 to 102 s each on 16 vCPUs (AMD EPYC 9755, Intel Xeon, Intel Xeon 6975P-C).", "HSE06+D3(BJ) single point of a clean slab, with the search for lower states, in the DFT code (96 atoms): 38 s on one H200.", "HSE06+D3(BJ) states of a free atom in the DFT code (1 atoms): 36 s on 8 vCPUs (AMD EPYC).", "HSE06+D3(BJ) single point of a clean slab, for its band edges, in the DFT code (96 atoms): 11 s on one H200.", "HSE06+D3(BJ) single points, with the search for lower states, in the DFT code (97 atoms): 3,652 s on 32 vCPUs (AMD EPYC 9755)."]}